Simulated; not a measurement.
{"series": "Ions by the loss of NtBu from Ta(NtBu)(NH2)ₙ, in the gas", "what_changes": "the number of NH2 ligands, n", "about": "These values are gathered from the members' own records, and the series may have further members that aren't given here. A pair of members is compared in the methods that have both. The methods disagree on it if two put it in opposite orders, each by more than any stated margin, and it's otherwise too close to tell if one is within that margin. Signs are counted likewise. A percentage is null where the mean size is within the margin. Agreement between methods doesn't show that they're right.", "quantities": [{"quantity": "the threshold at 0 K of dissociative attachment, with the electron on what is lost, in eV", "methods_and_checks": ["A threshold is the least energy that an electron has to bring for the parts at rest, with no barrier or resonance calculated, and a negative one means that the step gives out energy. Single points in PySCF, in a triple-zeta basis with diffuse functions (quadruple zeta for CCSD(T)), on ωB97X-D3(BJ) structures, with a shared spin–orbit shift and, unless the value is vertical, zero-point energy. A member may never have been made. Each ion has the lowest form that any start reached. Other isomers weren't searched for, and may lie lower. Thresholds of attachment aren't checked against measurements."], "members": [{"member": "e⁻ + Ta(NtBu) → Ta + NtBu⁻", "note": "ωB97M-V is 0.36 eV from CCSD(T) for this value, so the main value is unsure. One determinant may give only part of the spin–orbit lowering of the free Ta, so thresholds that produce it may be too high.", "ωB97M-V": 5.23, "PBE0-D3(BJ)": 5.48, "r²SCAN-D4": 5.43, "B2GP-PLYP-D3(BJ)": 5.8, "CCSD(T)": 5.59}, {"member": "e⁻ + Ta(NtBu)(NH2) → Ta(NH2) + NtBu⁻", "note": "In the reference determinant of CCSD(T), Ta(NtBu)(NH2) is a mixture of spins (⟨S²⟩ is 0.45, against 0.00 for a pure singlet), which makes CCSD(T) and B2GP-PLYP-D3(BJ) less sure. In the reference determinant of B2GP-PLYP-D3(BJ), Ta(NH2) is a mixture of spins (⟨S²⟩ is 2.20, against 2.00 for a pure triplet), which makes B2GP-PLYP-D3(BJ) less sure.", "ωB97M-V": 5.45, "PBE0-D3(BJ)": 5.6, "r²SCAN-D4": 5.47, "B2GP-PLYP-D3(BJ)": 5.92, "CCSD(T)": 5.79}, {"member": "e⁻ + Ta(NtBu)(NH2)2 → Ta(NH2)2 + NtBu⁻", "ωB97M-V": 5.6, "PBE0-D3(BJ)": 5.78, "r²SCAN-D4": 5.73, "B2GP-PLYP-D3(BJ)": 6.02}, {"member": "e⁻ + Ta(NtBu)(NH2)3 → Ta(NH2)3 + NtBu⁻", "ωB97M-V": 5.77, "PBE0-D3(BJ)": 5.9, "r²SCAN-D4": 5.85, "B2GP-PLYP-D3(BJ)": 6.17}], "agreement": {"margin": 0.05, "all methods": {"on_each_member's_sign": {"agree": 4, "disagree": 0}, "on_each_pair's_order": {"agree": 5, "disagree": 0, "too_close_to_tell": 1}}, "PBE0-D3(BJ) against ωB97M-V": {"on_each_member's_sign": {"agree": 4, "disagree": 0}, "on_each_pair's_order": {"agree": 6, "disagree": 0}, "mean_difference": 0.178, "mean_absolute_difference_as_percent_of_the_mean_size": 3.2, "mean_absolute_difference_in_changes_between_members_as_percent_of_their_mean_size": 22.0}, "r²SCAN-D4 against ωB97M-V": {"on_each_member's_sign": {"agree": 4, "disagree": 0}, "on_each_pair's_order": {"agree": 5, "disagree": 0, "too_close_to_tell": 1}, "mean_difference": 0.107, "mean_absolute_difference_as_percent_of_the_mean_size": 2.0, "mean_absolute_difference_in_changes_between_members_as_percent_of_their_mean_size": 33.3}, "B2GP-PLYP-D3(BJ) against ωB97M-V": {"on_each_member's_sign": {"agree": 4, "disagree": 0}, "on_each_pair's_order": {"agree": 6, "disagree": 0}, "mean_difference": 0.465, "mean_absolute_difference_as_percent_of_the_mean_size": 8.4, "mean_absolute_difference_in_changes_between_members_as_percent_of_their_mean_size": 31.6}, "CCSD(T) against ωB97M-V": {"on_each_member's_sign": {"agree": 2, "disagree": 0}, "on_each_pair's_order": {"agree": 1, "disagree": 0}, "mean_difference": 0.35, "mean_absolute_difference_as_percent_of_the_mean_size": 6.6, "mean_absolute_difference_in_changes_between_members_as_percent_of_their_mean_size": 9.1}}}, {"quantity": "the threshold at 0 K of dissociative ionisation, in eV", "methods_and_checks": ["A threshold is the least energy that an electron has to bring for the parts at rest, with no barrier or resonance calculated, and a negative one means that the step gives out energy. Single points in PySCF, in a triple-zeta basis with diffuse functions (quadruple zeta for CCSD(T)), on ωB97X-D3(BJ) structures, with a shared spin–orbit shift and, unless the value is vertical, zero-point energy. A member may never have been made. Each ion has the lowest form that any start reached. Other isomers weren't searched for, and may lie lower. The check that follows covers only the members that are marked as within it. On 16 measured thresholds of dissociative ionisation (of halomethanes, three hydrides and three carbonyls), ωB97M-V is off by a mean of 0.25 eV (2.1%), which passes the limit of 3% that was set beforehand, as do its trends."], "members": [{"member": "e⁻ + Ta(NtBu) → Ta⁺ + NtBu + 2 e⁻", "note": "CCSD(T) is unsure, since its triples move it by 0.77 eV for this value. One determinant may give only part of the spin–orbit lowering of the free Ta⁺, so thresholds that produce it may be too high.", "ωB97M-V": 13.22, "PBE0-D3(BJ)": 13.08, "r²SCAN-D4": 12.97, "B2GP-PLYP-D3(BJ)": 13.65, "CCSD(T)": 13.55}, {"member": "e⁻ + Ta(NtBu)(NH2) → Ta(NH2)⁺ + NtBu + 2 e⁻", "note": "ωB97M-V is 0.38 eV from CCSD(T) for this value, so the main value is unsure. CCSD(T) is unsure, since its triples move it by 0.68 eV for this value. Its own record has more doubts.", "ωB97M-V": 12.73, "PBE0-D3(BJ)": 12.56, "r²SCAN-D4": 12.54, "B2GP-PLYP-D3(BJ)": 13.04, "CCSD(T)": 13.11}, {"member": "e⁻ + Ta(NtBu)(NH2)2 → Ta(NH2)2⁺ + NtBu + 2 e⁻", "note": "The singlet of Ta(NH2)2⁺ lies too close to its triplet to be sure of its spin.", "ωB97M-V": 12.37, "PBE0-D3(BJ)": 12.22, "r²SCAN-D4": 12.22, "B2GP-PLYP-D3(BJ)": 12.66}, {"member": "e⁻ + Ta(NtBu)(NH2)3 → Ta(NH2)3⁺ + NtBu + 2 e⁻", "ωB97M-V": 11.69, "PBE0-D3(BJ)": 11.54, "r²SCAN-D4": 11.47, "B2GP-PLYP-D3(BJ)": 11.99}], "agreement": {"margin": 0.05, "all methods": {"on_each_member's_sign": {"agree": 4, "disagree": 0}, "on_each_pair's_order": {"agree": 6, "disagree": 0}}, "PBE0-D3(BJ) against ωB97M-V": {"on_each_member's_sign": {"agree": 4, "disagree": 0}, "on_each_pair's_order": {"agree": 6, "disagree": 0}, "mean_difference": -0.152, "mean_absolute_difference_as_percent_of_the_mean_size": 1.2, "mean_absolute_difference_in_changes_between_members_as_percent_of_their_mean_size": 1.8}, "r²SCAN-D4 against ωB97M-V": {"on_each_member's_sign": {"agree": 4, "disagree": 0}, "on_each_pair's_order": {"agree": 6, "disagree": 0}, "mean_difference": -0.202, "mean_absolute_difference_as_percent_of_the_mean_size": 1.6, "mean_absolute_difference_in_changes_between_members_as_percent_of_their_mean_size": 6.7}, "B2GP-PLYP-D3(BJ) against ωB97M-V": {"on_each_member's_sign": {"agree": 4, "disagree": 0}, "on_each_pair's_order": {"agree": 6, "disagree": 0}, "mean_difference": 0.333, "mean_absolute_difference_as_percent_of_the_mean_size": 2.7, "mean_absolute_difference_in_changes_between_members_as_percent_of_their_mean_size": 8.7}, "CCSD(T) against ωB97M-V": {"on_each_member's_sign": {"agree": 2, "disagree": 0}, "on_each_pair's_order": {"agree": 1, "disagree": 0}, "mean_difference": 0.355, "mean_absolute_difference_as_percent_of_the_mean_size": 2.7, "mean_absolute_difference_in_changes_between_members_as_percent_of_their_mean_size": 10.2}}}, {"quantity": "the threshold at 0 K of dissociative attachment, with the electron on what remains, in eV", "methods_and_checks": ["A threshold is the least energy that an electron has to bring for the parts at rest, with no barrier or resonance calculated, and a negative one means that the step gives out energy. Single points in PySCF, in a triple-zeta basis with diffuse functions (quadruple zeta for CCSD(T)), on ωB97X-D3(BJ) structures, with a shared spin–orbit shift and, unless the value is vertical, zero-point energy. A member may never have been made. Each ion has the lowest form that any start reached. Other isomers weren't searched for, and may lie lower. Thresholds of attachment aren't checked against measurements."], "members": [{"member": "e⁻ + Ta(NtBu) → Ta⁻ + NtBu", "note": "One determinant may give only part of the spin–orbit lowering of the free Ta⁻, so thresholds that produce it may be too high.", "ωB97M-V": 5.73, "PBE0-D3(BJ)": 5.54, "r²SCAN-D4": 5.49, "B2GP-PLYP-D3(BJ)": 6.25, "CCSD(T)": 5.94}, {"member": "e⁻ + Ta(NtBu)(NH2) → Ta(NH2)⁻ + NtBu", "note": "In the reference determinant of CCSD(T), Ta(NtBu)(NH2) is a mixture of spins (⟨S²⟩ is 0.45, against 0.00 for a pure singlet), which makes CCSD(T) and B2GP-PLYP-D3(BJ) less sure.", "ωB97M-V": 5.56, "PBE0-D3(BJ)": 5.51, "r²SCAN-D4": 5.54, "B2GP-PLYP-D3(BJ)": 6.03, "CCSD(T)": 5.82}, {"member": "e⁻ + Ta(NtBu)(NH2)2 → Ta(NH2)2⁻ + NtBu", "note": "In the reference determinant of B2GP-PLYP-D3(BJ), Ta(NH2)2⁻ is a mixture of spins (⟨S²⟩ is 2.30, against 2.00 for a pure triplet), which makes B2GP-PLYP-D3(BJ) less sure.", "ωB97M-V": 5.66, "PBE0-D3(BJ)": 5.72, "r²SCAN-D4": 5.85, "B2GP-PLYP-D3(BJ)": 6.1}, {"member": "e⁻ + Ta(NtBu)(NH2)3 → Ta(NH2)3⁻ + NtBu", "note": "In the reference determinant of B2GP-PLYP-D3(BJ), Ta(NH2)3⁻ is a mixture of spins (⟨S²⟩ is 1.43, against 0.75 for a pure doublet), which makes B2GP-PLYP-D3(BJ) less sure.", "ωB97M-V": 6.16, "PBE0-D3(BJ)": 6.07, "r²SCAN-D4": 6.09, "B2GP-PLYP-D3(BJ)": 6.6}], "agreement": {"margin": 0.05, "all methods": {"on_each_member's_sign": {"agree": 4, "disagree": 0}, "on_each_pair's_order": {"agree": 4, "disagree": 1, "too_close_to_tell": 1}}, "PBE0-D3(BJ) against ωB97M-V": {"on_each_member's_sign": {"agree": 4, "disagree": 0}, "on_each_pair's_order": {"agree": 4, "disagree": 1, "too_close_to_tell": 1}, "mean_difference": -0.0675, "mean_absolute_difference_as_percent_of_the_mean_size": 1.7, "mean_absolute_difference_in_changes_between_members_as_percent_of_their_mean_size": 42.2}, "r²SCAN-D4 against ωB97M-V": {"on_each_member's_sign": {"agree": 4, "disagree": 0}, "on_each_pair's_order": {"agree": 4, "disagree": 1, "too_close_to_tell": 1}, "mean_difference": -0.035, "mean_absolute_difference_as_percent_of_the_mean_size": 2.3, "mean_absolute_difference_in_changes_between_members_as_percent_of_their_mean_size": 71.7}, "B2GP-PLYP-D3(BJ) against ωB97M-V": {"on_each_member's_sign": {"agree": 4, "disagree": 0}, "on_each_pair's_order": {"agree": 6, "disagree": 0}, "mean_difference": 0.467, "mean_absolute_difference_as_percent_of_the_mean_size": 8.1, "mean_absolute_difference_in_changes_between_members_as_percent_of_their_mean_size": 14.4}, "CCSD(T) against ωB97M-V": {"on_each_member's_sign": {"agree": 2, "disagree": 0}, "on_each_pair's_order": {"agree": 1, "disagree": 0}, "mean_difference": 0.235, "mean_absolute_difference_as_percent_of_the_mean_size": 4.2, "mean_absolute_difference_in_changes_between_members_as_percent_of_their_mean_size": 29.4}}}]}